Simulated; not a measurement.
{"formula": "ScB2", "space_group": "P6/mmm", "property": "plasma frequency and Fermi velocity", "method": {"name": "r²SCAN", "program": "The DFT code and BoltzTraP2 26.3.1", "known_error": "In our tests on 28 metals, its plasma frequencies missed the measured ones by 13% in the median and were mostly too high, most of all in the magnets Fe and FeSn, at 1.7 and 2.6 times the measured."}, "notes": ["BoltzTraP2 interpolated the bands from 480 irreducible k-points. The sums over the Fermi surface are at 300 K, without spin–orbit coupling. The plasma frequency is Drude's, unscreened. All electrons are taken to have one mean free path λ, which isn't calculated. Correlations that make electrons heavier are left out."], "structure": {"cell": {"a": 3.142, "c": 3.526}, "sites": [["Sc", "1a", 0, 0, 0], ["B", "2d", "1/3", "2/3", 0.5]], "relaxed_in": "r²SCAN", "starting_structure": "a measured one from the Crystallography Open Database"}, "values": {"plasma_frequency_eV": 5.57, "rms_fermi_velocity_1e5_m_per_s": 6.49, "resistivity_times_mean_free_path_1e-16_ohm_m2": 10.6, "lowest_plasma_frequency_eV": 5.32, "highest_plasma_frequency_eV": 5.69, "resistivity_times_mean_free_path_along_best_axis_1e-16_ohm_m2": 9.97, "resistivity_times_mean_free_path_along_worst_axis_1e-16_ohm_m2": 12.1}, "ground_state": {"method": "r²SCAN", "program": "dft", "energy_above_hull_meV_per_atom": 0, "magnetic_order": "none"}, "notes_on_the_results": {"notes": ["The plasma frequency is 5.69 eV in the ab plane and 5.32 along c, with a root mean square of 5.57.", "The resistivity times λ is 9.97 × 10⁻¹⁶ Ω m² in the ab plane and 12.1 along c, with a harmonic mean of 10.6."]}, "run_times": {"this_property": ["r²SCAN single point with band energies, 3 runs (3 atoms, 1,617 k-points): from 2 s (bands at 189 k-points) to 3 s (bands at 480 k-points) on 4 vCPUs (AMD EPYC), summing to 7 s.", "BoltzTraP2, band interpolation and Boltzmann transport, 2 runs (3 atoms, 3 bands): 8 s (189 irreducible k-points) and 8 s (480 irreducible k-points) on 4 vCPUs (Intel Xeon).", "Together these used 92 vCPU-seconds."]}}